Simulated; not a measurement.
{"formula": "Ti2NbMo3", "space_group": "Cmmm", "property": "relaxed structure and formation energy", "method": {"name": "r²SCAN", "program": "dft", "known_error": "On alloys and other crystals with few anions or none in our tests, it missed measured formation enthalpies by 0.05 eV per atom and volumes by 1.5% on average. Its competing phases and elements may have used any of our builds. Put on one zero, their energies agreed within 0.13 meV per atom in nine of ten, but about one magnetic run in fifty ended in another state."}, "notes": ["A learned potential took the relaxation's first steps, and DFT finished it. No distortion of lower symmetry was looked for, except any that an order of spins or orbitals brings, so the crystal may be unstable against one.", "The hull is built from a list of measured and predicted phases of these elements, in the same method. Most of those were relaxed by a learned potential and then loosely by DFT, which in a few left the potential's cell as it was.", "In our tests the cohesive energies of 22 transition metals missed by 0.4 eV per atom on average, and a compound carries its elements' errors in proportion.", "The states at the Fermi level are averaged over about 0.1 eV.", "A label such as Ti1 counts that element's sites, in the structure's order.", "The formation energy is relative to ω-Ti (lower in r²SCAN than its usual form), bcc Nb and bcc Mo.", "Our list of phases has no other structure of this formula, so none was compared."], "structure": {"cell": {"a": 4.499, "b": 13.448, "c": 6.362}, "sites": [["Ti", "2a", 0, 0, 0], ["Ti", "2d", 0, 0, 0.5], ["Ti", "4i", 0, 0.3335, 0], ["Nb", "4j", 0, 0.3356, 0.5], ["Mo", "4l", 0, 0.5, 0.2499], ["Mo", "8n", 0, 0.1671, 0.2506]], "relaxed_in": "r²SCAN", "before_relaxation": {"source": "a calculated one from the Alexandria database", "space_group": "Cmmm", "cell": {"a": 4.526, "b": 13.471, "c": 6.385}, "sites": [["Ti", "2a", 0, 0, 0], ["Ti", "2d", 0, 0, 0.5], ["Ti", "4i", 0, 0.3333, 0], ["Nb", "4j", 0, 0.3354, 0.5], ["Mo", "4l", 0, 0.5, 0.2483], ["Mo", "8n", 0, 0.1665, 0.2495]]}}, "values": {"formation_energy_eV_per_atom": -0.05, "energy_above_hull_meV_per_atom": 73, "cohesive_energy_eV_per_atom": 5.5, "band_gap_eV": 0.0, "states_at_fermi_level_per_eV_per_atom": 1.38, "unenhanced_sommerfeld_coefficient_mJ_per_K2_per_mol_of_atoms": 3.26, "density_g_per_cm3": 8.22, "volume_Å3_per_atom": 16.04, "magnetic_order": "none", "dimensions_of_bonding": 3, "is_polar": false, "nearest_neighbours_Å": {"Nb–Mo": 2.72, "Ti–Mo": 2.75}, "neighbours": {"Ti1": "8 Mo (4 at 2.75 and 4 at 2.76 Å) and 6 Ti (4 at 3.17 and 2 at 3.18 Å)", "Ti2": "8 Mo (4 at 2.75 and 4 at 2.76 Å), 4 Nb at 3.15 Å and 2 Ti at 3.18 Å", "Ti3": "8 Mo (4 at 2.75 and 4 at 2.76 Å), 4 Ti (2 at 3.17 and 2 at 3.18 Å) and 2 Nb at 3.18 Å", "Nb": "8 Mo (2 at 2.72, 4 at 2.75 and 2 at 2.77 Å), 4 Ti (2 at 3.15 and 2 at 3.18 Å) and 2 Nb at 3.22 Å", "Mo1": "2 Nb at 2.72 Å, 6 Ti (4 at 2.75 and 2 at 2.76 Å) and 6 Mo at 3.18 Å", "Mo2": "5 Ti (2 at 2.75 and 3 at 2.76 Å), 3 Nb (2 at 2.75 and 1 at 2.77 Å) and 6 Mo (3 at 3.17, 2 at 3.18 and 1 at 3.19 Å)"}, "lowest_mixture_of_other_formulas": [{"formula": "Ti2NbMo2", "space_group": "R-3m", "share_of_atoms": 0.536, "formation_energy_eV_per_atom": -0.107, "structure_is_from": "OQMD"}, {"formula": "TiMo2", "space_group": "I4/mmm", "share_of_atoms": 0.357, "formation_energy_eV_per_atom": -0.147, "structure_is_from": "OQMD"}, {"formula": "Nb5Mo4", "space_group": "P-3m1", "share_of_atoms": 0.107, "formation_energy_eV_per_atom": -0.125, "structure_is_by_analogy": true}], "energy_above_that_mixture_meV_per_atom": 73}, "notes_on_the_results": {"notes": ["No lower state came from starting with parallel or opposed spins."]}, "run_times": {"relaxation_and_ground_state": ["The learned potential PET-MAD, first guess at the structure, which DFT may not use (12 atoms): 12 s on 4 vCPUs (Intel Xeon).", "r²SCAN single point, 13 runs (12 atoms): from 12 s (162 k-points, light settings) to 35 s (162 k-points, spin-polarised, light settings) on 4 vCPUs (AMD EPYC), summing to 5.5 min.", "r²SCAN single point (12 atoms, 480 k-points): 10 s on 16 vCPUs (AMD EPYC).", "r²SCAN relaxation, 2 runs (12 atoms): 8 s (192 k-points, 6 steps) and 18 s (480 k-points, 4 steps) on 16 vCPUs (AMD EPYC).", "r²SCAN single point with band energies (12 atoms, 216 k-points, bands at 214 k-points): 13 s on 16 vCPUs (AMD EPYC).", "Together these used 36 vCPU-minutes."]}}